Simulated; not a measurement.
{"material": "amorphous Ge₃₀Te₃₇Se₃₃", "family": "infrared chalcogenide glasses", "design": {"base": "Se", "second": "Te", "second_percent": 37, "third": "Ge", "third_percent": 30, "fourth": null, "fourth_percent": 0}, "nominal_atomic_percent": {"Ge": 30.0, "Se": 33.0, "Te": 37.0}, "method": "One cell of this glass, which learned potentials quenched from the melt and DFT then relaxed. One cell's values scatter about the glass's. The melts were cooled under a load, which was chosen to bring six trial glasses near their measured densities. So fast a quench leaves more disorder than a real glass has, and the composition may really crystallise or unmix. The cells were relaxed in r²SCAN+rVV10 at one k-point, without spin, first by VASP and then more tightly by our DFT code, which moved this cell's atoms by up to 1.49 Å. The density, the neighbours, the spectrum and HSE06's levels are our DFT code's, of the cells as it left them. The moduli, the formation energy and any dielectric constant are VASP's, of the cells as VASP had left them. A cell counts as relaxed if no force is over 0.15 eV/Å. A learned potential proposes how the ions follow a strain or a field, and directions in which it slides are pinned. That can leave one cell's modulus a fifth too high. The moduli are Voigt's averages, an upper bound. Neighbours are counted within 0.4 Å of the sum of their covalent radii but not across four-membered rings, and their means are over the atoms. The mean bond length averages each kind of bond's median. The formation energy is from the elements' crystals and molecules, whose runs had their own cutoff and k-meshes, with no correction. The electrons' responses are plain r²SCAN's. The spectrum is our DFT code's, of independent electrons on a 2×2×2 mesh, with the empty bands raised by HSE06's shift. Tauc's line is fitted where α is 100,000 to 400,000 per cm. The index is at 1550 nm, from that spectrum alone. The index leaves out the defects' absorption, below the Tauc gap or under 0.25 eV in r²SCAN. From that cut up to the foot of the range of Tauc's fit, or to 0.2 eV above the cut if that is higher, ε₂ is capped by a curve of Tauc's form, (1 − cut/E)², which is scaled to meet the spectrum there, so that ε₂ falls to zero with no step. That shape is a choice. The cut, and the share of ε₂ that the cap keeps, are the whole glass's. A nearly gapless cell's index can be a fifth from the others'. In plain r²SCAN this cell's gap is 0.69 eV at Γ, but 0.62 eV on the spectrum's mesh, so a gap at Γ overstates its band gap.", "check_against_measurements": {"summary": "Against measurements on chalcogenide films and glasses, this method's mean error, and its root-mean-square error in a change, were: density 3% low and 4% (32 cases, and 1 with no value); Young's modulus 14% low and 20% (32 cases); index 7% high and 11% (18 cases); dielectric constant κ 4% high and 24% (8 cases, and 2 with no value); Tauc gap 22% low and 29% (27 cases). Over amorphous materials of all sorts, they were 1% high and 2% for 50 bond lengths, and 1% high and 13% for 53 coordination numbers. Between like materials the Tauc gap did no better than predicting no change. There were too few cases to judge dielectric constant κ. No formation energy or thermal conductivity was compared. The check didn't have the cap on the spectrum, or our DFT code's relaxation, spectra and levels, so the errors with those are untested.", "properties": {"density": {"bar": "met", "least_change_taken_as_resolved": "10%"}, "Young's modulus": {"bar": "missed, with an error in a change of 20%, against a bar of 13% and 44% for predicting no change", "least_change_taken_as_resolved": "22%"}, "refractive index": {"bar": "missed, with an error in a change of 11%, against a bar of 3.5% and 22% for predicting no change", "least_change_taken_as_resolved": "13%"}, "mean bond length": {"bar": "missed, with an error in a change of 2.7% among films, against a bar of 2% and 22% for predicting no change", "least_change_taken_as_resolved": "4%"}, "mean coordination number": {"bar": "missed, with an error in a change of 13% (15% among films), against a bar of 10% and 69% for predicting no change", "least_change_taken_as_resolved": "17%"}}, "failed": {"Tauc gap, between like materials": "an error in a change of 29%, against a bar of 9% and 24% for predicting no change"}}, "atoms_in_the_cell": {"Ge": 30, "Se": 33, "Te": 37}, "density_g_per_cm3": 4.934, "youngs_modulus_gpa": null, "mean_coordination": 2.6, "mean_bond_length_angstrom": 2.525, "formation_energy_ev_per_atom": -0.056, "refractive_index": 3.287, "tauc_gap_ev": 0.911, "bulk_modulus_gpa": null, "shear_modulus_gpa": null, "hse06_gap_between_levels_at_gamma_ev": 1.034, "failures": ["It gave no response to a field. As VASP had left it, its gap in r²SCAN is under 0.25 eV on the spectrum's finer mesh, which is too narrow for a finite field, and its response is left out."], "structure_from_the_learned_potential": {"cubic_cell_side_angstrom": 14.796, "positions_angstrom": {"Ge": [[12.781, 5.149, 3.709], [1.301, 14.191, 14.629], [2.192, 1.723, 10.268], [14.395, 8.263, 12.952], [4.76, 11.934, 13.974], [7.381, 2.284, 4.271], [4.087, 1.015, 13.183], [7.16, 12.73, 1.813], [11.384, 12.632, 11.146], [1.62, 8.684, 8.9], [5.811, 10.689, 4.876], [5.995, 2.881, 7.703], [13.194, 12.304, 14.336], [14.106, 14.029, 4.895], [11.498, 12.731, 2.673], [3.502, 2.816, 7.071], [2.64, 8.478, 11.933], [7.321, 3.613, 2.178], [13.092, 5.624, 0.664], [4.028, 3.476, 3.573], [8.864, 3.725, 14.282], [9.91, 14.337, 9.219], [5.321, 8.829, 14.138], [9.316, 9.08, 6.342], [6.765, 11.945, 7.91], [7.222, 0.783, 8.247], [3.165, 13.327, 6.253], [7.497, 8.736, 2.51], [0.561, 7.359, 5.574], [11.41, 4.175, 11.994]], "Se": [[2.074, 2.405, 12.587], [5.163, 1.408, 4.051], [4.253, 10.35, 0.874], [8.278, 10.717, 1.393], [9.21, 4.922, 1.542], [7.788, 14.503, 10.304], [2.333, 7.207, 7.211], [7.382, 3.887, 6.025], [3.571, 4.7, 5.575], [6.274, 13.666, 14.577], [4.101, 7.043, 13.096], [3.59, 9.47, 10.004], [9.54, 1.177, 7.509], [7.202, 2.19, 0.256], [12.964, 14.602, 2.866], [10.486, 12.035, 8.969], [12.818, 3.588, 1.861], [2.346, 1.068, 5.793], [5.834, 10.459, 12.451], [6.132, 14.098, 6.804], [12.217, 14.432, 14.273], [12.481, 13.094, 6.375], [11.636, 0.174, 10.688], [0.376, 12.308, 0.867], [0.859, 7.217, 10.835], [8.018, 11.164, 5.698], [5.359, 4.969, 2.287], [11.822, 11.026, 0.987], [5.494, 8.63, 3.764], [12.669, 7.159, 2.411], [2.027, 3.602, 8.791], [10.659, 2.44, 13.465], [1.467, 9.86, 13.404]], "Te": [[3.133, 0.642, 1.211], [9.527, 7.975, 3.894], [10.759, 5.167, 5.43], [2.193, 12.786, 8.772], [9.356, 14.313, 1.905], [10.143, 8.614, 10.415], [13.585, 11.434, 11.877], [9.234, 0.435, 4.601], [14.596, 1.489, 6.11], [9.535, 4.518, 10.215], [7.426, 8.608, 9.731], [0.278, 4.842, 4.901], [4.59, 0.766, 10.168], [7.183, 7.312, 0.346], [1.273, 8.914, 3.521], [7.878, 5.271, 12.372], [13.388, 5.81, 8.975], [5.171, 12.787, 3.478], [5.867, 3.015, 11.499], [1.785, 2.878, 2.333], [0.034, 10.506, 7.969], [11.705, 11.245, 4.806], [1.333, 12.522, 4.41], [4.412, 10.644, 7.007], [0.442, 14.64, 9.85], [11.841, 3.868, 7.622], [7.407, 7.415, 7.293], [11.447, 6.315, 13.536], [2.831, 13.273, 12.674], [2.327, 7.047, 1.869], [9.762, 9.608, 12.911], [9.347, 12.328, 12.725], [13.243, 8.268, 6.83], [0.714, 6.075, 14.494], [13.664, 3.635, 10.87], [14.375, 1.026, 13.522], [5.893, 4.835, 9.358]]}}, "structure_relaxed_by_dft": {"cubic_cell_side_angstrom": 14.735, "positions_angstrom": {"Ge": [[12.637, 5.34, 3.688], [1.253, 14.128, 14.489], [2.173, 1.687, 10.17], [14.422, 7.892, 12.711], [4.643, 11.912, 14.017], [7.176, 2.206, 4.137], [4.002, 1.072, 13.095], [7.305, 12.68, 1.633], [11.259, 12.608, 11.141], [1.755, 8.487, 8.838], [6.319, 10.695, 4.623], [5.92, 2.824, 7.58], [13.117, 12.227, 14.219], [13.971, 14.071, 4.909], [11.445, 12.765, 2.572], [3.434, 2.73, 6.991], [2.781, 8.4, 11.828], [7.109, 3.428, 2.012], [13.1, 5.737, 0.624], [3.779, 3.256, 3.474], [8.803, 3.765, 14.168], [9.915, 14.334, 9.135], [5.225, 8.831, 14.248], [9.47, 9.113, 6.428], [6.621, 11.812, 7.936], [7.193, 0.791, 8.202], [3.258, 13.088, 6.203], [6.915, 8.705, 3.117], [0.663, 7.419, 5.471], [11.337, 4.414, 11.967]], "Se": [[1.993, 2.453, 12.448], [4.97, 1.279, 4.132], [4.056, 10.337, 0.978], [8.246, 10.62, 1.501], [8.997, 4.814, 1.588], [7.838, 14.557, 10.288], [2.364, 7.013, 7.126], [7.329, 3.803, 5.883], [3.469, 4.573, 5.432], [6.164, 13.662, 14.476], [4.135, 7.009, 13.154], [3.757, 9.307, 9.854], [9.481, 1.193, 7.406], [7.254, 2.054, 0.054], [12.926, 14.616, 2.812], [10.367, 11.992, 8.961], [12.634, 3.748, 1.878], [2.255, 0.903, 5.898], [5.711, 10.429, 12.511], [6.126, 14.002, 6.788], [12.164, 14.372, 14.151], [12.348, 13.014, 6.31], [11.657, 0.187, 10.605], [0.361, 12.229, 0.794], [1.214, 6.928, 10.704], [8.251, 11.302, 5.967], [4.952, 4.43, 1.774], [11.671, 11.025, 0.915], [5.295, 7.273, 4.312], [12.638, 7.319, 2.377], [2.013, 3.584, 8.73], [10.666, 2.586, 13.368], [1.41, 9.773, 13.097]], "Te": [[3.067, 0.606, 1.175], [9.305, 8.076, 3.942], [10.672, 5.478, 5.484], [2.481, 12.599, 8.785], [9.39, 14.382, 1.703], [10.104, 8.706, 10.611], [13.422, 11.309, 11.782], [9.155, 0.515, 4.392], [14.465, 1.556, 6.186], [9.447, 4.695, 10.189], [7.419, 8.534, 9.819], [0.214, 4.927, 4.807], [4.603, 0.84, 10.104], [7.011, 7.443, 0.7], [1.606, 9.071, 3.668], [7.799, 5.436, 12.353], [13.336, 5.831, 8.954], [5.491, 12.837, 3.446], [5.792, 3.132, 11.427], [1.501, 2.651, 2.335], [0.109, 10.313, 7.985], [11.769, 11.205, 4.633], [1.251, 12.579, 4.408], [4.565, 10.458, 6.568], [0.597, 14.383, 9.702], [11.731, 3.992, 7.592], [7.552, 7.443, 7.309], [11.303, 6.473, 13.601], [2.831, 13.236, 12.564], [3.335, 7.173, 2.701], [9.439, 9.703, 13.044], [9.208, 12.457, 12.752], [13.255, 8.313, 6.708], [0.731, 6.001, 14.4], [13.562, 3.772, 10.849], [14.277, 1.026, 13.395], [5.934, 4.828, 9.211]]}}, "structure_as_vasp_had_left_it": {"cubic_cell_side_angstrom": 14.75, "positions_angstrom": {"Ge": [[12.738, 5.202, 3.636], [1.345, 14.212, 14.611], [2.166, 1.741, 10.232], [14.261, 8.052, 13.17], [4.736, 11.891, 13.939], [7.404, 2.289, 4.234], [4.076, 1.074, 13.103], [7.178, 12.678, 1.765], [11.41, 12.561, 11.149], [1.502, 8.632, 8.949], [5.875, 10.684, 4.869], [5.943, 2.811, 7.624], [13.257, 12.238, 14.277], [14.014, 14.063, 4.886], [11.475, 12.69, 2.603], [3.444, 2.825, 7.056], [2.532, 8.458, 11.948], [7.291, 3.614, 2.162], [13.106, 5.476, 0.524], [4.036, 3.522, 3.596], [8.788, 3.674, 14.174], [9.919, 14.248, 9.169], [5.264, 8.787, 14.061], [9.227, 8.958, 6.394], [6.637, 11.839, 7.977], [7.188, 0.748, 8.225], [3.176, 13.264, 6.306], [7.467, 8.673, 2.493], [0.6, 7.446, 5.532], [11.303, 4.151, 11.886]], "Se": [[2.051, 2.47, 12.539], [5.147, 1.454, 4.14], [4.229, 10.296, 0.875], [8.415, 10.695, 1.571], [9.206, 4.876, 1.467], [7.817, 14.442, 10.285], [2.247, 7.153, 7.27], [7.466, 3.824, 6.05], [3.537, 4.732, 5.59], [6.253, 13.627, 14.503], [4.057, 7.0, 13.03], [3.464, 9.505, 10.015], [9.495, 1.126, 7.45], [7.127, 2.161, 0.244], [12.905, 14.582, 2.819], [10.47, 11.933, 8.973], [12.772, 3.531, 1.893], [2.286, 1.057, 5.821], [5.798, 10.445, 12.384], [6.147, 13.992, 6.768], [12.23, 14.35, 14.185], [12.39, 13.062, 6.334], [11.649, 0.152, 10.629], [0.44, 12.325, 0.924], [0.755, 7.197, 10.869], [8.051, 11.138, 5.839], [5.382, 5.057, 2.361], [11.85, 10.965, 0.956], [5.455, 8.635, 3.723], [12.696, 7.119, 2.229], [2.047, 3.661, 8.816], [10.535, 2.36, 13.31], [1.369, 9.772, 13.485]], "Te": [[3.218, 0.715, 1.211], [9.526, 7.952, 3.87], [10.72, 5.289, 5.391], [2.213, 12.73, 8.8], [9.35, 14.288, 1.795], [10.128, 8.568, 10.436], [13.623, 11.316, 11.84], [9.241, 0.409, 4.52], [14.476, 1.607, 6.047], [9.45, 4.5, 10.075], [7.39, 8.582, 9.723], [0.264, 4.925, 4.866], [4.548, 0.786, 10.08], [7.157, 7.295, 0.304], [1.513, 8.974, 3.58], [7.838, 5.281, 12.275], [13.324, 5.731, 8.959], [5.21, 12.779, 3.425], [5.827, 3.024, 11.471], [1.813, 2.904, 2.314], [14.65, 10.426, 7.947], [11.716, 11.201, 4.742], [1.318, 12.608, 4.424], [4.293, 10.586, 6.902], [0.429, 14.629, 9.682], [11.769, 3.868, 7.552], [7.213, 7.387, 7.27], [11.327, 6.246, 13.477], [2.837, 13.254, 12.629], [2.738, 7.011, 2.214], [9.62, 9.579, 12.894], [9.346, 12.343, 12.737], [13.163, 8.275, 6.77], [0.708, 5.874, 14.29], [13.554, 3.571, 10.766], [14.347, 1.049, 13.488], [5.947, 4.788, 9.281]]}}, "electronic_dielectric_constant": null, "notes_on_the_results": {"why_null": "Values of youngs_modulus_gpa, bulk_modulus_gpa and shear_modulus_gpa that aren't known to be sound are left out."}, "run_times": ["melt and quench on a learned NEP in LAMMPS, and an anneal on PET-MAD-S 1.6, 6 runs (100 atoms): 913 to 975 s each on 4 vCPUs (AMD EPYC).", "r²SCAN+rVV10 relaxation in our DFT code, 6 runs (100 atoms): 98 to 356 s each on 8 vCPUs (AMD EPYC).", "r²SCAN optical spectrum and HSE06 levels in our DFT code, 6 runs (100 atoms): 119 to 206 s each on 16 vCPUs (AMD EPYC, Intel Xeon)."]}